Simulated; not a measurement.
{"formula": "CeGaSe2", "space_group": "P2_1/m", "property": "Bader charges", "method": {"name": "r²SCAN, with Bader's analysis of the density", "program": "our DFT code", "known_error": "In our tests on over 100 crystals, our DFT code's and VASP's mean charges of an element differed by 0.01 e in the median, and by about 0.3 e at most, in perchlorates, where our DFT code's match a calculation with all the electrons."}, "notes": ["Sites are numbered by element in the order of the structure's list, and are given only where an element's atoms differ by 0.05 e or more.", "A Bader charge is not an oxidation state: in a salt it's usually smaller, and in an alloy it also counts how the atoms share the space.", "Our own script averages the atoms' charges, and gives any maximum of the density on a bond between two like atoms of a non-metal or metalloid to those atoms.", "The remaining notes are on the crystal's structure and ground state.", "r²SCAN leaves the 4f electron of trivalent Ce at the Fermi level, which can make an insulator a metal. A partly filled 4f shell has several states in r²SCAN, and a calculation can end in one that is up to 0.1 eV per atom above the lowest.", "r²SCAN can choose the wrong magnetic order, or give one to a crystal that really has none."], "caution": "The crystal's structure or ground state is in some doubt; see the notes after the results.", "structure": {"cell": {"a": 5.903, "b": 4.287, "c": 8.257, "beta": 110.31}, "sites": [["Ce", "2e", 0.1461, 0.25, 0.2942], ["Ga", "2e", 0.2841, 0.25, 0.8105], ["Se", "2e", 0.7083, 0.25, 0.4237], ["Se", "2e", 0.7294, 0.25, 0.9274]], "relaxed_in": "r²SCAN", "starting_structure": "a calculated one from the Alexandria database"}, "values": {"mean_charges_e": {"Ce": 1.75, "Ga": 0.45, "Se": -1.1}, "charges_of_unlike_sites_e": {"Se1": -1.15, "Se2": -1.05}, "mean_basin_volumes_Å3": {"Ce": 20.6, "Ga": 18.4, "Se": 29.5}}, "ground_state": {"method": "r²SCAN", "program": "our DFT code", "energy_above_hull_meV_per_atom": 63, "magnetic_order": "antiferromagnetic", "kind_of_order_is_decided_in_this_method": false}, "notes_on_the_results": {"notes": ["The remaining notes are on the crystal's structure and ground state.", "The magnetic order is undecided, since the states that were compared may fill their orbitals differently.", "In its magnetic order, a distortion shifts atoms by up to 0.02 Å, which is averaged out in the structure that is given.", "Beside the open 4f shell of trivalent Ce, the gap in r²SCAN usually opens at the 4f levels, and one of this size was typically a third of HSE06's in our tests."]}, "run_times": {"this_property": ["Our DFT code, r²SCAN single point with Bader charges (16 atoms, 140 k-points, spin-polarised): 9.5 min on 16 vCPUs (Intel Xeon)."]}}